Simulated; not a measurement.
{"formula": "TaP", "space_group": "I4_1md", "property": "electron–phonon coupling and superconductivity", "method": {"name": "An attempt at harmonic phonons and their coupling to the electrons by linear response in r²SCAN, without spin–orbit coupling, and then at the isotropic Eliashberg equations, with an assumed μ* of 0.13, the conventional value (arXiv:cond-mat/9604124), which we take at the phonons' root mean square energy", "program": "dft"}, "notes": ["The DFT code relaxed the crystal again in r²SCAN, where its volume is the same. Linear response gave its harmonic phonons and their coupling to the electrons, on a mesh that stands for a supercell 11 Å wide. The electrons' smearing of 0.4 eV, with which the phonons were calculated, can hide a weak charge-density wave. For the sums over the Fermi surface, the phonons and their coupling were interpolated onto a much denser mesh.", "Spin–orbit coupling is left out, which may matter with Ta."], "caution": "Some of these results are doubtful; see the notes after them.", "structure": {"cell": {"a": 3.324, "c": 11.391}, "sites": [["Ta", "4a", 0, 0, 0], ["P", "4a", 0, 0, 0.4168]], "relaxed_in": "r²SCAN", "starting_structure": "a calculated one from the Materials Project"}, "values": {"electron_phonon_coupling_lambda": null, "superconducting_temperature_K": null}, "measured": ["The measured resistivity is 77.98 μΩ cm, in the basal plane, at 300 K, by electrical transport measurements, on a single crystal (Du et al., arXiv:1507.05246, 2015).", "A measured resistivity includes scattering by defects, and in a magnet by spins."], "ground_state": {"method": "r²SCAN", "program": "dft", "energy_above_hull_meV_per_atom": 0, "magnetic_order": "none"}, "notes_on_the_results": {"notes": ["No value is given. It is a semimetal or a poor metal, with a plasma energy of 1.2 eV in r²SCAN, whose few carriers depend too much on the functional and the mesh.", "The run's numbers follow all the same. They may be far off.", "Coupling: λ = 0.02, with 0.03 states per eV per atom at r²SCAN's Fermi level. The phonons that couple have a logarithmic mean of 24.0 meV and a root mean square of 33.0 meV, so λ⟨ω²⟩ = 22 meV². That product goes inversely as the mass of the atoms that move, so it weighs light atoms most, and compares the strength of scattering only between crystals of like masses. The highest phonon is 53.5 meV.", "Phonons under 21.0 meV give half of λ. By wavevector, the 10% of the zone that couples most strongly gives half. The three lowest of the 12 branches give 27%. By the atoms that move, Ta gives 0.01 and P gives 0.01.", "Transition: the isotropic Eliashberg equations give none down to 0.1 K with an assumed repulsion of μ* = 0.13, or even 0.10.", "The coupling makes the electrons 1 + λ = 1.02 times as heavy, and with that their heat capacity over the temperature is γ = 0.14 mJ/(mol K²) per formula unit. The bands alone give a plasma energy of E = 1.2 eV and a Fermi speed of v = 0.54 × 10⁶ m/s, in the mean over directions. With no isotropic transition, no gap, penetration depth or coherence length is given.", "With an eighth of the points on the mesh for the Fermi surface, λ comes out 2% lower. The full mesh's density of states is within 3% of the converged one. The phonons' own mesh wasn't refined. The phonons were calculated directly at none of the wavevectors that would double the primitive cell, so an instability there could be missed.", "The remaining notes are on the crystal's structure and ground state.", "The ground state's bands, in r²SCAN, touch or overlap only slightly, and that functional can close a real gap."], "on_the_method": {"known_error": "In our tests on 39 superconductors it gave 0.3 to 5.5 times the measured transition temperature, and typically 1.3 times, on 20 its λ was typically 1.5 times the value inferred from experiment, and a few metals that hardly superconduct, or don't, got transitions of up to 12 K. Those runs had passed the checks that this one failed."}}, "run_times": {"this_property": ["r²SCAN single point, 2 runs (4 atoms): 5 s (147 k-points) and 6 s (576 k-points) on 4 vCPUs (AMD EPYC).", "r²SCAN relaxation (4 atoms, 288 k-points, 5 steps): 8 s on 4 vCPUs (AMD EPYC).", "r²SCAN relaxation (4 atoms, 3,200 k-points, 5 steps): 6 s on 16 vCPUs (AMD EPYC).", "r²SCAN DFPT electron–phonon coupling with its ground state, Boltzmann resistivity and Eliashberg equations (4 atoms, 675 k-points, 25-point q-mesh, 12,800-point fine k- and q-mesh): 36 min on 16 vCPUs (AMD EPYC).", "Together these used 9.7 vCPU-hours."]}}